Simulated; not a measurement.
{"formula": "K2Mg2AsP", "space_group": "P4mm", "property": "point defect", "of": {"defect": "interstitial H"}, "method": {"name": "HSE06 supercell at one k-point, with the atoms held where r²SCAN+rVV10 left them after a search in PBEsol, and corrected for its size", "program": "VASP 6.6.1, with our DFT code for the band gap and the permittivities, and pydefect 0.10.1 for the correction", "known_error": "Hydrogen's levels were 0.09 eV from measured ones on average in eight semiconductors."}, "notes": ["Charges from +1 to −1 were calculated, in a supercell of 48 atoms whose images lie 11.8 Å apart. There, at one mean-value k-point, away from Γ, VASP relaxed eleven defect structures with PBEsol, and then, with r²SCAN+rVV10, the best at each charge that the defect held. A relaxation stops, often at its first step in the second functional, once it is predicted to gain under 4 meV more in the first or 8 meV in the second, and that gain is counted. One that runs out of steps may have up to 50 meV left. The size correction (after Kumagai and Oba) uses a static permittivity of 8.2 to 11.2 by axis.", "Only its likeliest places were calculated, so a lower one may have been missed. Only the nearest neighbours are listed, so longer bonds may be left out.", "The remaining notes are on the crystal's structure and ground state.", "The gap in r²SCAN+rVV10 is typically 20 to 30% too narrow, by our tests."], "caution": "Some of these results are doubtful; see the notes after them.", "structure": {"cell": {"a": 4.481, "c": 7.607}, "sites": [["K", "1a", 0, 0, 0], ["K", "1b", 0.5, 0.5, 0.2791], ["Mg", "2c", 0.5, 0, 0.645], ["As", "1a", 0, 0, 0.4495], ["P", "1b", 0.5, 0.5, 0.8278]], "relaxed_in": "r²SCAN+rVV10", "starting_structure": "a calculated one from the Open Quantum Materials Database"}, "values": {"host_band_gap_eV": 2.27, "stable_charges": null, "transition_levels": [{"charges": "+1/-1", "above_valence_band_eV": null, "below_conduction_band_eV": null}]}, "ground_state": {"method": "r²SCAN+rVV10", "program": "our DFT code", "energy_above_hull_meV_per_atom": 2, "magnetic_order": "none"}, "notes_on_the_results": {"notes": ["VASP then ran HSE06 on four of the defect's structures and on the perfect cell, with the atoms held. Those are the states that were stable in r²SCAN or might become so, and the hybrid hasn't tested any other charge. The valence-band top is the perfect cell's highest level, moved by r²SCAN's step from its k-point to the true top, and the gap of 2.3 eV is HSE06's by our DFT code.", "As the Fermi level rises through the gap, the defect's charge seems to go from +1 to −1. (+1/−1) isn't settled: at a charge of 0, the study in r²SCAN, with self-interaction taken out, traps its electron, and the hybrid binds it less than that study does, and by under 0.6 eV if at all, on a structure from that study. Whatever that state's energy, the charges +1 and −1 cross 1.53 eV above the valence-band top and 0.74 eV below the conduction-band bottom, so the donor level is at least that deep. The charge of −1 may not be stable at all, since the state at a charge of 0 may lie lower.", "Counting from the valence-band top, the study from r²SCAN+rVV10's energies, in the same gap, has (+1/−1) at 1.44 eV.", "At a charge of +1, it has 1 P at 1.44 Å. At a charge of −1, it has 4 K at 2.38 Å.", "These further numbers aren't settled. A state at a charge of 0 isn't counted, since a carrier is bound less than in r²SCAN with its self-interaction taken out. If it is counted, then by HSE06's own states, at +1, 0 and −1, the metastable (+1/0) lies 0.25 eV below the conduction-band bottom."]}, "run_times": {"this_property": ["Our DFT code, r²SCAN single point, 2 runs (6 atoms): 7 s (75 k-points) and 12 s (294 k-points) on 4 vCPUs (Intel Xeon).", "Our DFT code, r²SCAN single point with band energies, 3 runs (6 atoms): from 5 s (128 k-points, bands at 4 k-points) to 18 s (75 k-points, bands at 64 k-points) on 4 vCPUs, summing to 29 s.", "Our DFT code, HSE06 single point with band energies (6 atoms, 75 k-points, bands at 2 k-points): 14 s on 16 vCPUs (AMD EPYC).", "Our DFT code, r²SCAN DFPT Γ-point phonons, permittivity and Born charges with their ground state (6 atoms, 100 k-points, further k-points of its own for the field's response): 39 s on 4 vCPUs (AMD EPYC).", "pydefect, finite-size charge corrections, 19 runs: 2 to 3 s each on 4 vCPUs (AMD EPYC), summing to 42 s.", "Its runs, timed or not, include those on the perfect crystal, and the semilocal search for the defect's structures."]}}